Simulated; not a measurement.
{"formula": "KHo2CuSe4", "space_group": "Cmcm", "property": "lattice thermal conductivity", "of": {"temperature_K": 300}, "method": {"name": "the phonons' Boltzmann equation with three-phonon, four-phonon and isotope scattering, and wave-like tunnelling between branches, on forces from r²SCAN+rVV10", "program": "Our DFT code, phono3py 4.13 and FourPhonon 1.3, with our own scripts for the force constants", "known_error": "In our test of r²SCAN near 300 K on 44 crystals that are bonded in three dimensions, it lay typically 13% above single crystals' measured values and 50% above polycrystals', and one in ten was off by a factor of 2."}, "notes": ["The conductivity is a mean over directions, for the perfect lattice as it is at 0 K, whether or not that survives to this temperature.", "The force constants were fitted to the forces in 86 randomly displaced supercells, with Born charges found by perturbation theory in our DFT code with r²SCAN.", "The strongest bonds set the cubic forces' share, which says little of a loosely held atom.", "The carriers' medians are weighted by the heat that each mode carries, and that of the free path needn't be the product of the other two. These medians follow whichever modes still carry the heat, so more scattering can raise them.", "Branches are counted from the lowest at each wavevector.", "The phonons' mesh has 750 wavevectors, and a listed mode's share of the heat is that of all its equivalent wavevectors together. The modes nearest Γ also stand for the longer waves that the mesh misses, so their shares, and those of the lowest frequencies, depend on the mesh.", "Tunnelling between branches is in the conductivity, and is left out of the shares of the heat and of the medians.", "The 4f levels of Ho, which scatter phonons and hold heat in a real crystal, are left out.", "An element's sites are numbered in the order in which the structure lists them.", "Wavevectors q are in the reciprocal axes of the conventional cell.", "Our tests of these vibrations against measurement had no crystal with a partly filled 4f shell in the core.", "The remaining notes are on the crystal's structure and ground state.", "Ho is calculated as trivalent, with its 4f electrons held in the core, so their moment and levels are left out. Its PAW file is pslibrary's, regenerated with an added f projector that was set by agreement with VASP.", "r²SCAN+rVV10 puts Cu's and Ag's filled d levels too high, so such a compound's gap is typically 0.6 to 1.1 eV too narrow, and can close."], "values": {"conductivity_W_per_m_K": 2.3, "conductivity_by_axis_W_per_m_K": {"a": 3.3, "b": 1.7, "c": 1.7}, "isotopically_pure_conductivity_W_per_m_K": 2.3, "conductivity_in_100_nm_grains_W_per_m_K": 1.6, "conductivity_by_axis_within_one_100_nm_grain_W_per_m_K": {"a": 2.5, "b": 1.0, "c": 1.2}, "frequency_below_which_heat_is_carried_in_100_nm_grains_cm-1": {"50%": 46, "90%": 98}, "percent_of_heat_by_the_lowest_three_branches_in_100_nm_grains": 51, "lattice_thermal_diffusivity_mm2_per_s": 1.4, "isochoric_heat_capacity_MJ_per_m3_K": 1.61, "heat_carriers": {"median_free_path_nm": 32, "median_speed_km_per_s": 1.8, "median_lifetime_ps": 16, "percent_of_heat_capacity_that_carries_half_the_heat": 1.0}, "frequency_below_which_heat_is_carried_cm-1": {"50%": 36, "90%": 83}, "percent_of_heat_by_frequency_cm-1": {"0 to 20": 25, "20 to 40": 30, "40 to 60": 24, "60 to 80": 10, "80 to 100": 5, "100 to 120": 2, "over 120": 5}, "percent_of_heat_by_branch": {"1": 24, "2": 22, "3": 16, "4": 9, "5": 6, "6": 3, "7 to 48": 19}, "modes_that_carry_the_most_heat": [{"branch": 3, "at": "q = (0, 1/5, 0)", "equivalent_wavevectors": 2, "frequency_cm-1": 17, "speed_km_per_s": 3.4, "lifetime_ps": 140, "percent_of_heat": 3.8}, {"branch": 2, "at": "q = (1/15, 1/5, 0)", "equivalent_wavevectors": 4, "frequency_cm-1": 16, "speed_km_per_s": 2.1, "lifetime_ps": 120, "percent_of_heat": 2.4}, {"branch": 1, "at": "q = (0, 1/5, 1/5)", "equivalent_wavevectors": 4, "frequency_cm-1": 13, "speed_km_per_s": 1.9, "lifetime_ps": 160, "percent_of_heat": 2.4}, {"branch": 3, "at": "q = (0, 0, 1/5)", "equivalent_wavevectors": 2, "frequency_cm-1": 18, "speed_km_per_s": 3.6, "lifetime_ps": 74, "percent_of_heat": 2.1}, {"branch": 2, "at": "q = (1/15, 0, 1/5)", "equivalent_wavevectors": 4, "frequency_cm-1": 17, "speed_km_per_s": 2.3, "lifetime_ps": 88, "percent_of_heat": 2.1}, {"branch": 2, "at": "q = (1/15, 1/5, 1/5)", "equivalent_wavevectors": 8, "frequency_cm-1": 20, "speed_km_per_s": 2.2, "lifetime_ps": 46, "percent_of_heat": 1.8}, {"branch": 1, "at": "q = (1/15, 1/5, 1/5)", "equivalent_wavevectors": 8, "frequency_cm-1": 17, "speed_km_per_s": 2.0, "lifetime_ps": 55, "percent_of_heat": 1.7}, {"branch": 3, "at": "q = (0, 1/5, 1/5)", "equivalent_wavevectors": 4, "frequency_cm-1": 24, "speed_km_per_s": 3.1, "lifetime_ps": 38, "percent_of_heat": 1.5}], "heat_capacity_weighted_anharmonic_linewidth_percent_of_frequency": 2.1, "cubic_forces_at_classical_thermal_displacements_percent_of_harmonic": 21, "four_phonon_percent_of_heat_carrying_phonons_scattering": 12, "tunnelling_percent_of_conductivity": 7}, "structure": {"cell": {"a": 4.06, "b": 13.796, "c": 14.148}, "sites": [["K", "4c", 0, 0.1125, 0.25], ["Ho", "8f", 0, 0.3655, 0.0647], ["Cu", "4c", 0, 0.8399, 0.25], ["Se", "4a", 0, 0, 0], ["Se", "4c", 0, 0.4369, 0.25], ["Se", "8f", 0, 0.2664, 0.6122]], "relaxed_in": "r²SCAN+rVV10", "starting_structure": "a measured one from the Crystallography Open Database"}, "ground_state": {"method": "r²SCAN+rVV10", "program": "our DFT code", "energy_above_hull_meV_per_atom": 0, "magnetic_order_without_4f_moments": "none"}, "notes_on_the_results": {"notes": ["The conductivity would be 16% higher without four-phonon scattering, and 1% lower in the relaxation-time approximation.", "Our own correction for the longest sound waves, which phono3py's mesh samples poorly, gives 10% of the conductivity.", "The grains' walls are taken to scatter every phonon. The conductivity in grains includes 0.15 W/(m K) of tunnelling, which was calculated again with the walls' scattering added to the modes' widths. The values by axis within one grain include tunnelling.", "Tunnelling isn't calculated again for the mean values without four-phonon scattering and with one isotope of each element, but is held at 0.15 W/(m K).", "By the fitted force constants, the lowest optical mode at Γ is 25 cm⁻¹, moving the atoms mostly along b, with 46% of its kinetic energy on Ho and 44% on Se (22% on Se3 and 20% on Se1); and the lowest mode of the waves that double the cell, at q = (0, 0, 1/2), is 19 cm⁻¹, moving the atoms mostly along b, with 47% of its kinetic energy on Ho and 42% on Se (21% on Se3 and 14% on Se1). Under 40 cm⁻¹ the fit can be off by tens of cm⁻¹, and can hide a weak instability. A mode can be low because its atoms are heavy, so these shares needn't show which atom is held most loosely.", "A separate calculation of its harmonic spectrum, by frozen waves, found no imaginary mode at its own wavevectors."]}, "run_times": {"this_property": ["Drawing of randomly displaced supercells: 2 s on 4 vCPUs (AMD EPYC).", "Our DFT code, r²SCAN+rVV10 single point, 90 runs: from 11 s (48 atoms, 4 k-points) to 97 s (80 atoms, 16 k-points) on 16 vCPUs (AMD EPYC), summing to 47 min.", "Our DFT code, r²SCAN DFPT permittivity and Born charges with their ground state (16 atoms, 80 k-points, 384-point k-mesh for the field's response in a reduced basis): 11 min on 16 vCPUs (AMD EPYC).", "phono3py and FourPhonon, phonon Boltzmann transport with three-phonon scattering and randomly sampled four-phonon processes, after a fit of force constants to given forces (16 atoms, 750 three-phonon q-points): 7.2 min on 16 vCPUs (AMD EPYC).", "Together these used 18 vCPU-hours."]}}